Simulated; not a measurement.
{"material": "amorphous AlInO₃ on GaN", "family": "amorphous insulators on GaN and silicon carbide", "design": {"channel": "GaN", "host": "Al", "guest": "In", "share": 0.5, "nitrogen": 0}, "what": "one periodic stack of amorphous AlInO₃ and GaN(0001), with two interfaces", "formula": "Al25Ga120In25H18N120O84", "method": "Quenched from the melt with the learned potential PET-MAD, and partly relaxed in r²SCAN with the channel's inner planes held. The barriers use this stack's line-up, HSE06 edges for the channel, and dielectric-dependent PBE0 edges for the vibrating glass. The channel is two mirrored halves, whose backs are capped with hydrogen and face each other across a gap.", "check_against_measurements": {"summary": "Barriers for holes were compared with 18 photoemission values from three groups, mostly of simple oxides on GaN. A change of insulator within one group's values was 0.63 eV off, against 1.03 eV for predicting no change, but among the metal oxides alone it was hardly better than predicting no change. Barriers for electrons failed the same check (1.6 eV off, no better than no change), and oxynitrides, the interface's own dipole and the other properties are unchecked.", "properties": {"barrier for holes": {"bar": "missed, with an error in a change of 0.63 eV, where 0.5 was allowed and predicting no change gives 1.03", "least_change_taken_as_resolved": "0.65 eV"}}, "failed": {"barrier for electrons": "an error in a change of 1.63 eV, against a bar of 0.50 and 1.60 for predicting no change"}}, "known_limit": "Against 12 measured cases on GaN and SiC, ten of this method's conduction edges were within about 0.8 eV, as often high as low. MgO's was about 3 eV too low, and that of an oxide of Al and Ti 1.5 eV too high. So a change in the barrier for electrons between insulators was no better than predicting none.", "caveats": ["By our own rule, a cell is partly crystallised if its cations' strongest Bragg peak is over half a perfect crystal's. Glassy ones have 0.15 to 0.4 of it, and some lie between.", "The hybrid's gaps of these glasses can miss those of real films by about 2 eV either way. Silica's is 9.9 eV against a measured 8.9 (Afanas'ev and Stesmans, 2000), and MgO's barriers on GaN are 2.3 eV for holes and 0.1 for electrons, against a measured 1.2 and 2.8 (Supardan and colleagues, 2019)."], "against_photoemission": "This very pair wasn't compared. In the check's Al₂O₃ on GaN, the insulator's conduction edge over the channel's valence edge is 0.13 eV above the median of 3 series of measurements (whose values span 0.8 eV), and the barrier for holes is within 0.1 eV of the median of 2 series of measurements (whose values span 0.8 eV). In the check's Al₀.₆₄Ti₀.₃₆O₁.₆₈ on GaN, the insulator's conduction edge over the channel's valence edge is 1.55 eV above one group's measured value, and the barrier for holes is 0.66 eV above one group's measured value. This design may miss by another amount.", "quench_ps": 13.8, "partly_crystallised": false, "strongest_bragg_peak_of_the_cations": 0.328, "barriers_ev": {"electrons": -0.583, "holes": 1.682}, "r2scan_gap_at_one_k_point_ev": 1.902, "largest_force_left_ev_angstrom": 0.1, "structure_from_learned_potential": {"lattice_angstrom": [[9.567, 5.524, 0.0], [-9.567, 5.524, 0.0], [0.0, 0.0, 45.761]], "sites_fractional": [["Ga", 0.9996, 0.4995, 0.6114], ["Ga", 0.1676, 0.833, 0.615], ["Ga", 0.0018, 0.0015, 0.6152], ["Ga", 0.1655, 0.336, 0.6104], ["Ga", 0.3363, 0.6745, 0.6144], ["Ga", 0.3308, 0.1652, 0.6139], ["Ga", 0.4992, 0.5013, 0.6132], ["Ga", 0.6658, 0.8346, 0.6128], ["Ga", 0.5048, 0.0052, 0.6133], ["Ga", 0.6677, 0.3325, 0.6126], ["Ga", 0.8321, 0.6629, 0.6132], ["Ga", 0.8377, 0.1701, 0.6119], ["N", 0.1674, 0.6689, 0.5995], ["N", 0.3345, 0.0002, 0.6002], ["N", 0.1657, 0.1663, 0.5988], ["N", 0.3347, 0.5063, 0.5992], ["N", 0.5026, 0.8376, 0.5986], ["N", 0.4985, 0.3321, 0.6], ["N", 0.6672, 0.6682, 0.5994], ["N", 0.8357, 0.0002, 0.6001], ["N", 0.67, 0.168, 0.5981], ["N", 0.8328, 0.4995, 0.598], ["N", 0.0, 0.8334, 0.6005], ["N", 0.9996, 0.3345, 0.5971], ["Ga", 0.1673, 0.6675, 0.5568], ["Ga", 0.3335, 0.9998, 0.5571], ["Ga", 0.1663, 0.1659, 0.5565], ["Ga", 0.334, 0.5018, 0.5566], ["Ga", 0.5002, 0.8338, 0.5565], ["Ga", 0.4997, 0.3329, 0.5569], ["Ga", 0.6669, 0.6669, 0.5567], ["Ga", 0.8341, 0.9999, 0.5569], ["Ga", 0.667, 0.1667, 0.5561], ["Ga", 0.8331, 0.4999, 0.5561], ["Ga", 0.0002, 0.8334, 0.5574], ["Ga", 0.9996, 0.3335, 0.5554], ["N", 0.0, 0.5, 0.5424], ["N", 0.1667, 0.8333, 0.5424], ["N", 0.0, 0.0, 0.5424], ["N", 0.1667, 0.3333, 0.5424], ["N", 0.3333, 0.6667, 0.5424], ["N", 0.3333, 0.1667, 0.5424], ["N", 0.5, 0.5, 0.5424], ["N", 0.6667, 0.8333, 0.5424], ["N", 0.5, 0.0, 0.5424], ["N", 0.6667, 0.3333, 0.5424], ["N", 0.8333, 0.6667, 0.5424], ["N", 0.8333, 0.1667, 0.5424], ["Ga", 0.0, 0.5, 0.4996], ["Ga", 0.1667, 0.8333, 0.4996], ["Ga", 0.0, 0.0, 0.4996], ["Ga", 0.1667, 0.3333, 0.4996], ["Ga", 0.3333, 0.6667, 0.4996], ["Ga", 0.3333, 0.1667, 0.4996], ["Ga", 0.5, 0.5, 0.4996], ["Ga", 0.6667, 0.8333, 0.4996], ["Ga", 0.5, 0.0, 0.4996], ["Ga", 0.6667, 0.3333, 0.4996], ["Ga", 0.8333, 0.6667, 0.4996], ["Ga", 0.8333, 0.1667, 0.4996], ["N", 0.1667, 0.6667, 0.4856], ["N", 0.3333, 1.0, 0.4856], ["N", 0.1667, 0.1667, 0.4856], ["N", 0.3333, 0.5, 0.4856], ["N", 0.5, 0.8333, 0.4856], ["N", 0.5, 0.3333, 0.4856], ["N", 0.6667, 0.6667, 0.4856], ["N", 0.8333, 1.0, 0.4856], ["N", 0.6667, 0.1667, 0.4856], ["N", 0.8333, 0.5, 0.4856], ["N", 0.0, 0.8333, 0.4856], ["N", 1.0, 0.3333, 0.4856], ["Ga", 0.1667, 0.6667, 0.4429], ["Ga", 0.3333, 1.0, 0.4429], ["Ga", 0.1667, 0.1667, 0.4429], ["Ga", 0.3333, 0.5, 0.4429], ["Ga", 0.5, 0.8333, 0.4429], ["Ga", 0.5, 0.3333, 0.4429], ["Ga", 0.6667, 0.6667, 0.4429], ["Ga", 0.8333, 1.0, 0.4429], ["Ga", 0.6667, 0.1667, 0.4429], ["Ga", 0.8333, 0.5, 0.4429], ["Ga", 0.0, 0.8333, 0.4429], ["Ga", 1.0, 0.3333, 0.4429], ["N", 0.0, 0.5, 0.4289], ["N", 0.1667, 0.8333, 0.4289], ["N", 0.0, 0.0, 0.4289], ["N", 0.1667, 0.3333, 0.4289], ["N", 0.3333, 0.6667, 0.4289], ["N", 0.3333, 0.1667, 0.4289], ["N", 0.5, 0.5, 0.4289], ["N", 0.6667, 0.8333, 0.4289], ["N", 0.5, 0.0, 0.4289], ["N", 0.6667, 0.3333, 0.4289], ["N", 0.8333, 0.6667, 0.4289], ["N", 0.8333, 0.1667, 0.4289], ["Ga", 0.0, 0.5, 0.3861], ["Ga", 0.1667, 0.8333, 0.3861], ["Ga", 0.0, 0.0, 0.3861], ["Ga", 0.1667, 0.3333, 0.3861], ["Ga", 0.3333, 0.6667, 0.3861], ["Ga", 0.3333, 0.1667, 0.3861], ["Ga", 0.5, 0.5, 0.3861], ["Ga", 0.6667, 0.8333, 0.3861], ["Ga", 0.5, 0.0, 0.3861], ["Ga", 0.6667, 0.3333, 0.3861], ["Ga", 0.8333, 0.6667, 0.3861], ["Ga", 0.8333, 0.1667, 0.3861], ["N", 0.1667, 0.6667, 0.3721], ["N", 0.3333, 1.0, 0.3721], ["N", 0.1667, 0.1667, 0.3721], ["N", 0.3333, 0.5, 0.3721], ["N", 0.5, 0.8333, 0.3721], ["N", 0.5, 0.3333, 0.3721], ["N", 0.6667, 0.6667, 0.3721], ["N", 0.8333, 1.0, 0.3721], ["N", 0.6667, 0.1667, 0.3721], ["N", 0.8333, 0.5, 0.3721], ["N", 0.0, 0.8333, 0.3721], ["N", 1.0, 0.3333, 0.3721], ["H", 0.3333, 1.0, 0.3498], ["H", 0.1667, 0.1667, 0.3498], ["H", 0.3333, 0.5, 0.3498], ["H", 0.5, 0.8333, 0.3498], ["H", 0.6667, 0.6667, 0.3498], ["H", 0.6667, 0.1667, 0.3498], ["H", 0.8333, 0.5, 0.3498], ["H", 0.0, 0.8333, 0.3498], ["H", 1.0, 0.3333, 0.3498], ["Ga", 0.9971, 0.5, 0.0005], ["Ga", 0.1658, 0.8311, 0.9999], ["Ga", 0.0003, 0.9963, 0.9986], ["Ga", 0.1664, 0.3305, 0.0002], ["Ga", 0.3392, 0.67, 0.9988], ["Ga", 0.3312, 0.1628, 1.0], ["Ga", 0.5035, 0.5033, 0.0002], ["Ga", 0.6678, 0.8335, 0.0002], ["Ga", 0.5008, 0.9977, 0.0002], ["Ga", 0.6663, 0.3303, 0.9993], ["Ga", 0.8328, 0.6643, 0.0005], ["Ga", 0.8313, 0.1675, 0.9999], ["N", 0.168, 0.665, 0.0133], ["N", 0.333, 0.9971, 0.0136], ["N", 0.1658, 0.1628, 0.0141], ["N", 0.3343, 0.5006, 0.0132], ["N", 0.5022, 0.8342, 0.0148], ["N", 0.4988, 0.3315, 0.0132], ["N", 0.6695, 0.6683, 0.0149], ["N", 0.8358, 0.0017, 0.013], ["N", 0.6637, 0.165, 0.0146], ["N", 0.83, 0.4969, 0.0142], ["N", 0.9997, 0.8302, 0.0142], ["N", 0.9997, 0.3342, 0.014], ["Ga", 0.1673, 0.6665, 0.0562], ["Ga", 0.3335, 0.9996, 0.0564], ["Ga", 0.1664, 0.1658, 0.0565], ["Ga", 0.3335, 0.5004, 0.0561], ["Ga", 0.5003, 0.8334, 0.0568], ["Ga", 0.5001, 0.3331, 0.0561], ["Ga", 0.6672, 0.6671, 0.0569], ["Ga", 0.834, 0.0003, 0.056], ["Ga", 0.6663, 0.1666, 0.0568], ["Ga", 0.8327, 0.4995, 0.0567], ["Ga", 0.0, 0.8332, 0.0565], ["Ga", 1.0, 0.3334, 0.0565], ["N", 0.0, 0.5, 0.0707], ["N", 0.1667, 0.8333, 0.0707], ["N", 0.0, 0.0, 0.0707], ["N", 0.1667, 0.3333, 0.0707], ["N", 0.3333, 0.6667, 0.0707], ["N", 0.3333, 0.1667, 0.0707], ["N", 0.5, 0.5, 0.0707], ["N", 0.6667, 0.8333, 0.0707], ["N", 0.5, 0.0, 0.0707], ["N", 0.6667, 0.3333, 0.0707], ["N", 0.8333, 0.6667, 0.0707], ["N", 0.8333, 0.1667, 0.0707], ["Ga", 0.0, 0.5, 0.1135], ["Ga", 0.1667, 0.8333, 0.1135], ["Ga", 0.0, 0.0, 0.1135], ["Ga", 0.1667, 0.3333, 0.1135], ["Ga", 0.3333, 0.6667, 0.1135], ["Ga", 0.3333, 0.1667, 0.1135], ["Ga", 0.5, 0.5, 0.1135], ["Ga", 0.6667, 0.8333, 0.1135], ["Ga", 0.5, 0.0, 0.1135], ["Ga", 0.6667, 0.3333, 0.1135], ["Ga", 0.8333, 0.6667, 0.1135], ["Ga", 0.8333, 0.1667, 0.1135], ["N", 0.1667, 0.6667, 0.1275], ["N", 0.3333, 1.0, 0.1275], ["N", 0.1667, 0.1667, 0.1275], ["N", 0.3333, 0.5, 0.1275], ["N", 0.5, 0.8333, 0.1275], ["N", 0.5, 0.3333, 0.1275], ["N", 0.6667, 0.6667, 0.1275], ["N", 0.8333, 1.0, 0.1275], ["N", 0.6667, 0.1667, 0.1275], ["N", 0.8333, 0.5, 0.1275], ["N", 0.0, 0.8333, 0.1275], ["N", 1.0, 0.3333, 0.1275], ["Ga", 0.1667, 0.6667, 0.1703], ["Ga", 0.3333, 1.0, 0.1703], ["Ga", 0.1667, 0.1667, 0.1703], ["Ga", 0.3333, 0.5, 0.1703], ["Ga", 0.5, 0.8333, 0.1703], ["Ga", 0.5, 0.3333, 0.1703], ["Ga", 0.6667, 0.6667, 0.1703], ["Ga", 0.8333, 1.0, 0.1703], ["Ga", 0.6667, 0.1667, 0.1703], ["Ga", 0.8333, 0.5, 0.1703], ["Ga", 0.0, 0.8333, 0.1703], ["Ga", 1.0, 0.3333, 0.1703], ["N", 0.0, 0.5, 0.1843], ["N", 0.1667, 0.8333, 0.1843], ["N", 0.0, 0.0, 0.1843], ["N", 0.1667, 0.3333, 0.1843], ["N", 0.3333, 0.6667, 0.1843], ["N", 0.3333, 0.1667, 0.1843], ["N", 0.5, 0.5, 0.1843], ["N", 0.6667, 0.8333, 0.1843], ["N", 0.5, 0.0, 0.1843], ["N", 0.6667, 0.3333, 0.1843], ["N", 0.8333, 0.6667, 0.1843], ["N", 0.8333, 0.1667, 0.1843], ["Ga", 0.0, 0.5, 0.227], ["Ga", 0.1667, 0.8333, 0.227], ["Ga", 0.0, 0.0, 0.227], ["Ga", 0.1667, 0.3333, 0.227], ["Ga", 0.3333, 0.6667, 0.227], ["Ga", 0.3333, 0.1667, 0.227], ["Ga", 0.5, 0.5, 0.227], ["Ga", 0.6667, 0.8333, 0.227], ["Ga", 0.5, 0.0, 0.227], ["Ga", 0.6667, 0.3333, 0.227], ["Ga", 0.8333, 0.6667, 0.227], ["Ga", 0.8333, 0.1667, 0.227], ["N", 0.1667, 0.6667, 0.241], ["N", 0.3333, 1.0, 0.241], ["N", 0.1667, 0.1667, 0.241], ["N", 0.3333, 0.5, 0.241], ["N", 0.5, 0.8333, 0.241], ["N", 0.5, 0.3333, 0.241], ["N", 0.6667, 0.6667, 0.241], ["N", 0.8333, 1.0, 0.241], ["N", 0.6667, 0.1667, 0.241], ["N", 0.8333, 0.5, 0.241], ["N", 0.0, 0.8333, 0.241], ["N", 1.0, 0.3333, 0.241], ["H", 0.3333, 1.0, 0.2633], ["H", 0.1667, 0.1667, 0.2633], ["H", 0.3333, 0.5, 0.2633], ["H", 0.5, 0.8333, 0.2633], ["H", 0.6667, 0.6667, 0.2633], ["H", 0.6667, 0.1667, 0.2633], ["H", 0.8333, 0.5, 0.2633], ["H", 0.0, 0.8333, 0.2633], ["H", 1.0, 0.3333, 0.2633], ["In", 0.3118, 0.4762, 0.8936], ["Al", 0.1231, 0.3901, 0.7283], ["O", 0.0046, 0.4515, 0.7432], ["In", 0.1185, 0.6543, 0.7633], ["O", 0.5837, 0.8456, 0.8669], ["O", 0.5381, 0.5851, 0.7135], ["Al", 0.8492, 0.4597, 0.7268], ["In", 0.1778, 0.6799, 0.6824], ["O", 0.2094, 0.8231, 0.8512], ["O", 0.5358, 0.5185, 0.9608], ["O", 0.1769, 0.8847, 0.7741], ["O", 0.4624, 0.7891, 0.7055], ["O", 0.4547, 0.5489, 0.8004], ["In", 0.3064, 0.0007, 0.822], ["Al", 0.8521, 0.37, 0.8747], ["O", 0.9845, 0.5106, 0.9596], ["Al", 0.7092, 0.1839, 0.6714], ["In", 0.5377, 0.2233, 0.7716], ["O", 0.669, 0.3255, 0.9579], ["O", 0.3642, 0.1529, 0.857], ["O", 0.4385, 0.0537, 0.7401], ["Al", 0.6996, 0.7991, 0.8885], ["In", 0.9497, 0.7733, 0.7164], ["O", 0.5375, 0.4064, 0.7593], ["O", 0.1613, 0.8293, 0.9588], ["O", 0.3757, 0.2962, 0.7099], ["O", 0.1643, 0.3053, 0.8663], ["O", 0.328, 0.3117, 0.9126], ["O", 0.8128, 0.1922, 0.9611], ["O", 0.2461, 0.632, 0.7943], ["O", 0.7286, 0.7029, 0.7832], ["O", 0.9868, 0.6739, 0.9157], ["O", 0.6915, 0.3212, 0.6521], ["O", 0.859, 0.1862, 0.6528], ["Al", 0.6657, 0.6703, 0.9402], ["O", 0.6699, 0.0182, 0.9165], ["Al", 0.5221, 0.867, 0.6703], ["O", 0.3542, 0.7372, 0.6528], ["O", 0.4589, 0.4782, 0.8608], ["O", 0.7139, 0.7062, 0.8571], ["In", 0.948, 0.7761, 0.7903], ["O", 0.9808, 0.8681, 0.8338], ["Al", 0.9757, 0.8214, 0.9362], ["O", 0.9927, 0.4902, 0.6515], ["In", 0.8715, 0.2466, 0.7652], ["O", 0.8133, 0.7883, 0.9162], ["O", 0.1796, 0.3594, 0.8108], ["In", 0.4975, 0.3395, 0.9368], ["Al", 0.2561, 0.9374, 0.7379], ["O", 0.5473, 0.6984, 0.9134], ["O", 0.8409, 0.3396, 0.694], ["O", 0.3333, 0.658, 0.8586], ["O", 0.0112, 0.9965, 0.6566], ["O", 0.9296, 0.9418, 0.7717], ["In", 0.1554, 0.624, 0.8349], ["O", 0.6852, 0.0398, 0.6959], ["O", 0.2792, 0.1624, 0.8014], ["Al", 0.5973, 0.5306, 0.7878], ["Al", 0.5096, 0.1615, 0.8742], ["Al", 0.0353, 0.2837, 0.8411], ["O", 0.7358, 0.3189, 0.7522], ["O", 0.1632, 0.4908, 0.695], ["Al", 0.4524, 0.661, 0.7311], ["O", 0.1455, 0.3068, 0.9611], ["O", 0.5137, 0.1602, 0.9131], ["In", 0.0895, 0.1358, 0.7864], ["In", 0.5255, 0.6789, 0.8375], ["O", 0.2233, 0.7715, 0.7259], ["Al", 0.8248, 0.4806, 0.6716], ["Al", 0.8682, 0.94, 0.8381], ["In", 0.5682, 0.9634, 0.7358], ["O", 0.8326, 0.6603, 0.9594], ["O", 0.9811, 0.174, 0.9138], ["Al", 0.1642, 0.994, 0.6707], ["O", 0.9632, 0.609, 0.6968], ["In", 0.018, 0.7836, 0.8736], ["O", 0.5061, 0.0753, 0.8025], ["Al", 0.8263, 0.085, 0.8952], ["In", 0.662, 0.502, 0.8681], ["In", 0.8228, 0.4419, 0.8184], ["In", 0.6685, 0.0672, 0.8299], ["Al", 0.8344, 0.5101, 0.9345], ["O", 0.8398, 0.3665, 0.9131], ["O", 0.0682, 0.2663, 0.7581], ["O", 0.1232, 0.9475, 0.9099], ["O", 0.2965, 0.1499, 0.654], ["In", 0.3247, 0.9905, 0.9327], ["O", 0.7476, 0.0352, 0.7608], ["O", 0.3713, 0.8371, 0.911], ["O", 0.01, 0.9717, 0.9591], ["O", 0.1646, 0.845, 0.6559], ["In", 0.663, 0.6632, 0.676], ["O", 0.5126, 0.0016, 0.9589], ["Al", 0.2848, 0.4994, 0.7866], ["O", 0.8454, 0.9612, 0.875], ["O", 0.7047, 0.4718, 0.7055], ["In", 0.3061, 0.3371, 0.6737], ["O", 0.9705, 0.1151, 0.8246], ["O", 0.2951, 0.5159, 0.747], ["O", 0.6501, 0.8294, 0.654], ["O", 0.8155, 0.8352, 0.7023], ["O", 0.6397, 0.4438, 0.8144], ["O", 0.9988, 0.621, 0.8042], ["O", 0.5574, 0.7838, 0.758], ["O", 0.4871, 0.5009, 0.6531], ["In", 0.1753, 0.668, 0.9353], ["In", 0.8796, 0.0373, 0.6865], ["Al", 0.5384, 0.4277, 0.7209], ["O", 0.1508, 0.9618, 0.7097], ["Al", 0.6595, 0.1551, 0.9394], ["O", 0.8115, 0.2549, 0.8078], ["O", 0.0267, 0.2378, 0.701], ["O", 0.0021, 0.4254, 0.848], ["O", 0.3308, 0.1551, 0.9589], ["O", 0.1498, 0.3397, 0.6499], ["Al", 0.0153, 0.3539, 0.673], ["Al", 0.5214, 0.8352, 0.9379], ["Al", 0.7331, 0.8715, 0.7757], ["O", 0.7117, 0.9016, 0.8152], ["O", 0.5493, 0.0273, 0.653], ["O", 0.9155, 0.6392, 0.7508], ["O", 0.8759, 0.5527, 0.8616], ["O", 0.679, 0.5048, 0.9149], ["O", 0.3587, 0.7084, 0.9593], ["O", 0.4914, 0.0074, 0.8585], ["Al", 0.4211, 0.836, 0.8741], ["O", 0.8009, 0.6168, 0.6525], ["O", 0.6474, 0.8102, 0.9607], ["In", 0.9983, 0.3386, 0.9383], ["In", 0.1411, 0.1493, 0.9315], ["In", 0.3096, 0.2928, 0.8397], ["O", 0.6687, 0.3074, 0.8628], ["O", 0.8289, 0.1925, 0.8658], ["O", 0.1566, 0.5028, 0.9117]]}, "structure_after_r2scan": {"lattice_angstrom": [[9.567, 5.524, 0.0], [-9.567, 5.524, 0.0], [0.0, 0.0, 45.761]], "sites_fractional": [["Ga", 0.9983, 0.4979, 0.6114], ["Ga", 0.1663, 0.8316, 0.6148], ["Ga", 0.0005, 0.0001, 0.6149], ["Ga", 0.1644, 0.3348, 0.6104], ["Ga", 0.3349, 0.6731, 0.6142], ["Ga", 0.3294, 0.1634, 0.6138], ["Ga", 0.4973, 0.4995, 0.6131], ["Ga", 0.6645, 0.8332, 0.6127], ["Ga", 0.5036, 0.0039, 0.6132], ["Ga", 0.6663, 0.331, 0.6127], ["Ga", 0.831, 0.6615, 0.6133], ["Ga", 0.8363, 0.1686, 0.6119], ["N", 0.166, 0.6675, 0.5996], ["N", 0.3334, 0.9988, 0.6002], ["N", 0.1647, 0.1653, 0.5989], ["N", 0.3335, 0.5051, 0.5992], ["N", 0.5015, 0.8364, 0.5987], ["N", 0.4974, 0.3307, 0.6001], ["N", 0.666, 0.6667, 0.5997], ["N", 0.8344, 0.9991, 0.6002], ["N", 0.6689, 0.1669, 0.5982], ["N", 0.8317, 0.4982, 0.5982], ["N", 0.9987, 0.832, 0.6005], ["N", 0.9985, 0.3332, 0.5972], ["Ga", 0.1671, 0.6673, 0.5567], ["Ga", 0.3334, 0.9997, 0.557], ["Ga", 0.1663, 0.1659, 0.5564], ["Ga", 0.3338, 0.5016, 0.5565], ["Ga", 0.5001, 0.8338, 0.5564], ["Ga", 0.4995, 0.3327, 0.5569], ["Ga", 0.6668, 0.6667, 0.5567], ["Ga", 0.834, 0.9998, 0.5568], ["Ga", 0.6669, 0.1667, 0.5561], ["Ga", 0.833, 0.4998, 0.5561], ["Ga", 1.0, 0.8332, 0.5573], ["Ga", 0.9996, 0.3334, 0.5554], ["N", 0.0, 0.5, 0.5424], ["N", 0.1667, 0.8333, 0.5424], ["N", 0.0, 0.0, 0.5424], ["N", 0.1667, 0.3333, 0.5424], ["N", 0.3333, 0.6667, 0.5424], ["N", 0.3333, 0.1667, 0.5424], ["N", 0.5, 0.5, 0.5424], ["N", 0.6667, 0.8333, 0.5424], ["N", 0.5, 0.0, 0.5424], ["N", 0.6667, 0.3333, 0.5424], ["N", 0.8333, 0.6667, 0.5424], ["N", 0.8333, 0.1667, 0.5424], ["Ga", 0.0, 0.5, 0.4996], ["Ga", 0.1667, 0.8333, 0.4996], ["Ga", 0.0, 0.0, 0.4996], ["Ga", 0.1667, 0.3333, 0.4996], ["Ga", 0.3333, 0.6667, 0.4996], ["Ga", 0.3333, 0.1667, 0.4996], ["Ga", 0.5, 0.5, 0.4996], ["Ga", 0.6667, 0.8333, 0.4996], ["Ga", 0.5, 0.0, 0.4996], ["Ga", 0.6667, 0.3333, 0.4996], ["Ga", 0.8333, 0.6667, 0.4996], ["Ga", 0.8333, 0.1667, 0.4996], ["N", 0.1667, 0.6667, 0.4856], ["N", 0.3333, 1.0, 0.4856], ["N", 0.1667, 0.1667, 0.4856], ["N", 0.3333, 0.5, 0.4856], ["N", 0.5, 0.8333, 0.4856], ["N", 0.5, 0.3333, 0.4856], ["N", 0.6667, 0.6667, 0.4856], ["N", 0.8333, 1.0, 0.4856], ["N", 0.6667, 0.1667, 0.4856], ["N", 0.8333, 0.5, 0.4856], ["N", 0.0, 0.8333, 0.4856], ["N", 1.0, 0.3333, 0.4856], ["Ga", 0.1667, 0.6667, 0.4429], ["Ga", 0.3333, 1.0, 0.4429], ["Ga", 0.1667, 0.1667, 0.4429], ["Ga", 0.3333, 0.5, 0.4429], ["Ga", 0.5, 0.8333, 0.4429], ["Ga", 0.5, 0.3333, 0.4429], ["Ga", 0.6667, 0.6667, 0.4429], ["Ga", 0.8333, 1.0, 0.4429], ["Ga", 0.6667, 0.1667, 0.4429], ["Ga", 0.8333, 0.5, 0.4429], ["Ga", 0.0, 0.8333, 0.4429], ["Ga", 1.0, 0.3333, 0.4429], ["N", 0.0, 0.5, 0.4289], ["N", 0.1667, 0.8333, 0.4289], ["N", 0.0, 0.0, 0.4289], ["N", 0.1667, 0.3333, 0.4289], ["N", 0.3333, 0.6667, 0.4289], ["N", 0.3333, 0.1667, 0.4289], ["N", 0.5, 0.5, 0.4289], ["N", 0.6667, 0.8333, 0.4289], ["N", 0.5, 0.0, 0.4289], ["N", 0.6667, 0.3333, 0.4289], ["N", 0.8333, 0.6667, 0.4289], ["N", 0.8333, 0.1667, 0.4289], ["Ga", 0.0, 0.5, 0.3861], ["Ga", 0.1667, 0.8333, 0.3861], ["Ga", 0.0, 0.0, 0.3861], ["Ga", 0.1667, 0.3333, 0.3861], ["Ga", 0.3333, 0.6667, 0.3861], ["Ga", 0.3333, 0.1667, 0.3861], ["Ga", 0.5, 0.5, 0.3861], ["Ga", 0.6667, 0.8333, 0.3861], ["Ga", 0.5, 0.0, 0.3861], ["Ga", 0.6667, 0.3333, 0.3861], ["Ga", 0.8333, 0.6667, 0.3861], ["Ga", 0.8333, 0.1667, 0.3861], ["N", 0.1667, 0.6667, 0.3721], ["N", 0.3333, 1.0, 0.3721], ["N", 0.1667, 0.1667, 0.3721], ["N", 0.3333, 0.5, 0.3721], ["N", 0.5, 0.8333, 0.3721], ["N", 0.5, 0.3333, 0.3721], ["N", 0.6667, 0.6667, 0.3721], ["N", 0.8333, 1.0, 0.3721], ["N", 0.6667, 0.1667, 0.3721], ["N", 0.8333, 0.5, 0.3721], ["N", 0.0, 0.8333, 0.3721], ["N", 1.0, 0.3333, 0.3721], ["H", 0.3333, 1.0, 0.3498], ["H", 0.1667, 0.1667, 0.3498], ["H", 0.3333, 0.5, 0.3498], ["H", 0.5, 0.8333, 0.3498], ["H", 0.6667, 0.6667, 0.3498], ["H", 0.6667, 0.1667, 0.3498], ["H", 0.8333, 0.5, 0.3498], ["H", 0.0, 0.8333, 0.3498], ["H", 1.0, 0.3333, 0.3498], ["Ga", 0.9974, 0.5011, 0.0007], ["Ga", 0.1661, 0.8321, 0.0001], ["Ga", 0.0006, 0.9973, 0.9989], ["Ga", 0.1664, 0.3313, 0.0004], ["Ga", 0.3393, 0.671, 0.9991], ["Ga", 0.3314, 0.1641, 0.0001], ["Ga", 0.5037, 0.5044, 0.0003], ["Ga", 0.6681, 0.8346, 0.0008], ["Ga", 0.5014, 0.9991, 0.0004], ["Ga", 0.6664, 0.3314, 0.9994], ["Ga", 0.8329, 0.6653, 0.0008], ["Ga", 0.8315, 0.1686, 0.0001], ["N", 0.1683, 0.6661, 0.0133], ["N", 0.3336, 0.9983, 0.0136], ["N", 0.1661, 0.1637, 0.0141], ["N", 0.3346, 0.5015, 0.0132], ["N", 0.5024, 0.8354, 0.0149], ["N", 0.4993, 0.3328, 0.0131], ["N", 0.6697, 0.6691, 0.015], ["N", 0.8364, 0.003, 0.0131], ["N", 0.6641, 0.1664, 0.0147], ["N", 0.8302, 0.4979, 0.0142], ["N", 0.0001, 0.8311, 0.0143], ["N", 0.9999, 0.3353, 0.014], ["Ga", 0.1673, 0.6666, 0.0563], ["Ga", 0.3335, 0.9998, 0.0565], ["Ga", 0.1664, 0.166, 0.0566], ["Ga", 0.3336, 0.5005, 0.0562], ["Ga", 0.5003, 0.8336, 0.0569], ["Ga", 0.5001, 0.3333, 0.0562], ["Ga", 0.6672, 0.6671, 0.057], ["Ga", 0.8341, 0.0006, 0.0562], ["Ga", 0.6662, 0.1667, 0.0568], ["Ga", 0.8326, 0.4996, 0.0568], ["Ga", 1.0, 0.8332, 0.0567], ["Ga", 0.9999, 0.3336, 0.0565], ["N", 0.0, 0.5, 0.0707], ["N", 0.1667, 0.8333, 0.0707], ["N", 0.0, 0.0, 0.0707], ["N", 0.1667, 0.3333, 0.0707], ["N", 0.3333, 0.6667, 0.0707], ["N", 0.3333, 0.1667, 0.0707], ["N", 0.5, 0.5, 0.0707], ["N", 0.6667, 0.8333, 0.0707], ["N", 0.5, 0.0, 0.0707], ["N", 0.6667, 0.3333, 0.0707], ["N", 0.8333, 0.6667, 0.0707], ["N", 0.8333, 0.1667, 0.0707], ["Ga", 0.0, 0.5, 0.1135], ["Ga", 0.1667, 0.8333, 0.1135], ["Ga", 0.0, 0.0, 0.1135], ["Ga", 0.1667, 0.3333, 0.1135], ["Ga", 0.3333, 0.6667, 0.1135], ["Ga", 0.3333, 0.1667, 0.1135], ["Ga", 0.5, 0.5, 0.1135], ["Ga", 0.6667, 0.8333, 0.1135], ["Ga", 0.5, 0.0, 0.1135], ["Ga", 0.6667, 0.3333, 0.1135], ["Ga", 0.8333, 0.6667, 0.1135], ["Ga", 0.8333, 0.1667, 0.1135], ["N", 0.1667, 0.6667, 0.1275], ["N", 0.3333, 1.0, 0.1275], ["N", 0.1667, 0.1667, 0.1275], ["N", 0.3333, 0.5, 0.1275], ["N", 0.5, 0.8333, 0.1275], ["N", 0.5, 0.3333, 0.1275], ["N", 0.6667, 0.6667, 0.1275], ["N", 0.8333, 1.0, 0.1275], ["N", 0.6667, 0.1667, 0.1275], ["N", 0.8333, 0.5, 0.1275], ["N", 0.0, 0.8333, 0.1275], ["N", 1.0, 0.3333, 0.1275], ["Ga", 0.1667, 0.6667, 0.1703], ["Ga", 0.3333, 1.0, 0.1703], ["Ga", 0.1667, 0.1667, 0.1703], ["Ga", 0.3333, 0.5, 0.1703], ["Ga", 0.5, 0.8333, 0.1703], ["Ga", 0.5, 0.3333, 0.1703], ["Ga", 0.6667, 0.6667, 0.1703], ["Ga", 0.8333, 1.0, 0.1703], ["Ga", 0.6667, 0.1667, 0.1703], ["Ga", 0.8333, 0.5, 0.1703], ["Ga", 0.0, 0.8333, 0.1703], ["Ga", 1.0, 0.3333, 0.1703], ["N", 0.0, 0.5, 0.1843], ["N", 0.1667, 0.8333, 0.1843], ["N", 0.0, 0.0, 0.1843], ["N", 0.1667, 0.3333, 0.1843], ["N", 0.3333, 0.6667, 0.1843], ["N", 0.3333, 0.1667, 0.1843], ["N", 0.5, 0.5, 0.1843], ["N", 0.6667, 0.8333, 0.1843], ["N", 0.5, 0.0, 0.1843], ["N", 0.6667, 0.3333, 0.1843], ["N", 0.8333, 0.6667, 0.1843], ["N", 0.8333, 0.1667, 0.1843], ["Ga", 0.0, 0.5, 0.227], ["Ga", 0.1667, 0.8333, 0.227], ["Ga", 0.0, 0.0, 0.227], ["Ga", 0.1667, 0.3333, 0.227], ["Ga", 0.3333, 0.6667, 0.227], ["Ga", 0.3333, 0.1667, 0.227], ["Ga", 0.5, 0.5, 0.227], ["Ga", 0.6667, 0.8333, 0.227], ["Ga", 0.5, 0.0, 0.227], ["Ga", 0.6667, 0.3333, 0.227], ["Ga", 0.8333, 0.6667, 0.227], ["Ga", 0.8333, 0.1667, 0.227], ["N", 0.1667, 0.6667, 0.241], ["N", 0.3333, 1.0, 0.241], ["N", 0.1667, 0.1667, 0.241], ["N", 0.3333, 0.5, 0.241], ["N", 0.5, 0.8333, 0.241], ["N", 0.5, 0.3333, 0.241], ["N", 0.6667, 0.6667, 0.241], ["N", 0.8333, 1.0, 0.241], ["N", 0.6667, 0.1667, 0.241], ["N", 0.8333, 0.5, 0.241], ["N", 0.0, 0.8333, 0.241], ["N", 1.0, 0.3333, 0.241], ["H", 0.3333, 1.0, 0.2633], ["H", 0.1667, 0.1667, 0.2633], ["H", 0.3333, 0.5, 0.2633], ["H", 0.5, 0.8333, 0.2633], ["H", 0.6667, 0.6667, 0.2633], ["H", 0.6667, 0.1667, 0.2633], ["H", 0.8333, 0.5, 0.2633], ["H", 0.0, 0.8333, 0.2633], ["H", 1.0, 0.3333, 0.2633], ["In", 0.3056, 0.4729, 0.893], ["Al", 0.1161, 0.3848, 0.7282], ["O", 0.9999, 0.4483, 0.7437], ["In", 0.1128, 0.6517, 0.7633], ["O", 0.5862, 0.8482, 0.8674], ["O", 0.5331, 0.5808, 0.7135], ["Al", 0.8453, 0.4564, 0.7268], ["In", 0.1754, 0.6768, 0.6824], ["O", 0.1992, 0.8251, 0.8506], ["O", 0.5365, 0.5205, 0.9608], ["O", 0.1688, 0.8824, 0.7734], ["O", 0.4572, 0.7841, 0.7051], ["O", 0.4481, 0.5436, 0.8011], ["In", 0.302, 0.0029, 0.8225], ["Al", 0.8518, 0.3718, 0.8747], ["O", 0.9842, 0.5125, 0.9596], ["Al", 0.7053, 0.1806, 0.6715], ["In", 0.5305, 0.2182, 0.7709], ["O", 0.6687, 0.3272, 0.9579], ["O", 0.3648, 0.1583, 0.8568], ["O", 0.4324, 0.0488, 0.7399], ["Al", 0.7011, 0.8012, 0.8889], ["In", 0.9443, 0.7683, 0.7158], ["O", 0.5335, 0.4039, 0.7596], ["O", 0.1614, 0.8305, 0.959], ["O", 0.375, 0.292, 0.7099], ["O", 0.1615, 0.3059, 0.8653], ["O", 0.3265, 0.3135, 0.9127], ["O", 0.8125, 0.1942, 0.9613], ["O", 0.2461, 0.6365, 0.7943], ["O", 0.722, 0.6997, 0.7841], ["O", 0.9857, 0.6751, 0.9158], ["O", 0.6887, 0.3184, 0.6523], ["O", 0.8555, 0.1833, 0.6529], ["Al", 0.6672, 0.6732, 0.9406], ["O", 0.6722, 0.0213, 0.9166], ["Al", 0.5185, 0.8635, 0.6701], ["O", 0.3514, 0.7333, 0.6528], ["O", 0.456, 0.4807, 0.8609], ["O", 0.7123, 0.7062, 0.8578], ["In", 0.9426, 0.7745, 0.79], ["O", 0.974, 0.8659, 0.8334], ["Al", 0.9767, 0.8227, 0.9366], ["O", 0.9896, 0.4865, 0.6516], ["In", 0.8641, 0.2416, 0.7651], ["O", 0.815, 0.791, 0.9164], ["O", 0.1705, 0.3585, 0.8096], ["In", 0.4971, 0.3412, 0.9366], ["Al", 0.2496, 0.934, 0.7375], ["O", 0.5504, 0.7036, 0.914], ["O", 0.8374, 0.3364, 0.6942], ["O", 0.3333, 0.6649, 0.8583], ["O", 0.0072, 0.9934, 0.6564], ["O", 0.9208, 0.9388, 0.7719], ["In", 0.1533, 0.6277, 0.8349], ["O", 0.6809, 0.0359, 0.6961], ["O", 0.2744, 0.1621, 0.8013], ["Al", 0.5915, 0.5271, 0.7883], ["Al", 0.5076, 0.1623, 0.8742], ["Al", 0.0288, 0.2827, 0.8407], ["O", 0.7301, 0.3154, 0.7522], ["O", 0.1584, 0.487, 0.6952], ["Al", 0.4461, 0.6556, 0.7308], ["O", 0.1445, 0.307, 0.9613], ["O", 0.513, 0.1613, 0.9131], ["In", 0.0835, 0.1332, 0.7862], ["In", 0.5253, 0.6813, 0.8375], ["O", 0.2191, 0.7681, 0.726], ["Al", 0.8226, 0.4775, 0.6715], ["Al", 0.8639, 0.9394, 0.838], ["In", 0.5612, 0.9576, 0.7355], ["O", 0.832, 0.662, 0.9596], ["O", 0.9823, 0.1761, 0.9139], ["Al", 0.1594, 0.9898, 0.6703], ["O", 0.9604, 0.6048, 0.6969], ["In", 0.0101, 0.7828, 0.8737], ["O", 0.501, 0.0758, 0.8029], ["Al", 0.8279, 0.0878, 0.8951], ["In", 0.6585, 0.5013, 0.8682], ["In", 0.8189, 0.4412, 0.8183], ["In", 0.6653, 0.0677, 0.8299], ["Al", 0.8338, 0.5114, 0.9345], ["O", 0.8388, 0.3675, 0.9131], ["O", 0.0567, 0.2551, 0.7567], ["O", 0.1235, 0.9493, 0.9102], ["O", 0.2929, 0.1459, 0.654], ["In", 0.3252, 0.9919, 0.933], ["O", 0.7355, 0.0301, 0.762], ["O", 0.3726, 0.8387, 0.9116], ["O", 0.0099, 0.9727, 0.9594], ["O", 0.1617, 0.8416, 0.6558], ["In", 0.6585, 0.6592, 0.6758], ["O", 0.5137, 0.003, 0.9591], ["Al", 0.2814, 0.5013, 0.7869], ["O", 0.846, 0.9629, 0.8751], ["O", 0.7019, 0.4695, 0.7056], ["In", 0.3028, 0.3322, 0.6737], ["O", 0.9652, 0.114, 0.8245], ["O", 0.289, 0.511, 0.7472], ["O", 0.6476, 0.8273, 0.654], ["O", 0.8098, 0.8308, 0.7023], ["O", 0.6355, 0.444, 0.8153], ["O", 0.9947, 0.6201, 0.8041], ["O", 0.5508, 0.7772, 0.7579], ["O", 0.4833, 0.4969, 0.6532], ["In", 0.1755, 0.6698, 0.9353], ["In", 0.8748, 0.0329, 0.6861], ["Al", 0.5361, 0.4253, 0.7211], ["O", 0.1444, 0.9573, 0.7093], ["Al", 0.6599, 0.1568, 0.9395], ["O", 0.8096, 0.2545, 0.8081], ["O", 0.023, 0.2336, 0.7006], ["O", 0.0008, 0.4279, 0.8479], ["O", 0.3308, 0.1566, 0.959], ["O", 0.1479, 0.3376, 0.6499], ["Al", 0.0122, 0.3504, 0.6727], ["Al", 0.5224, 0.8368, 0.9385], ["Al", 0.7253, 0.8673, 0.776], ["O", 0.7053, 0.8984, 0.8156], ["O", 0.5461, 0.0241, 0.6531], ["O", 0.9088, 0.6351, 0.7506], ["O", 0.8728, 0.5528, 0.8618], ["O", 0.6786, 0.5064, 0.915], ["O", 0.3587, 0.7093, 0.9595], ["O", 0.488, 0.0069, 0.8587], ["Al", 0.4259, 0.8386, 0.875], ["O", 0.7987, 0.6144, 0.6528], ["O", 0.6486, 0.8125, 0.9612], ["In", 0.998, 0.34, 0.9385], ["In", 0.1412, 0.1495, 0.9316], ["In", 0.3086, 0.2969, 0.8387], ["O", 0.6678, 0.3065, 0.8628], ["O", 0.83, 0.1944, 0.8656], ["O", 0.1552, 0.5042, 0.9116]]}, "definitions": "The barrier for holes is the channel's valence edge less the insulator's, and that for electrons is the insulator's conduction edge less the channel's. By our own rule, the glass's valence edge passes over one filled level for every 20 anions, which in oxides usually puts it 0.2 to 0.7 eV under the highest, and with nitrogen can put it further. Its conduction edge passes over up to as many empty levels that are spread over fewer than ten atoms.", "run_times": ["r²SCAN and HSE06 on the channel's crystal (4 atoms): 11 s on 16 vCPUs (Intel Xeon).", "melt, quench and vibrations of the glass with PET-MAD, 6 runs (120 atoms): 2,174 to 2,295 s each on 4 vCPUs (AMD EPYC).", "r²SCAN relaxation of the glass in the DFT code, 6 runs (120 atoms): 170 to 419 s each on 16 vCPUs (AMD EPYC).", "levels of the glass in the DFT code, once with HSE06 and twice with dielectric-dependent PBE0, 6 runs (120 atoms): 229 to 1,164 s each on 16 vCPUs (AMD EPYC, Intel Xeon).", "melt and quench of the insulator on the channel with PET-MAD, 10 runs (302 atoms): 689 to 1,858 s each on 16 vCPUs (AMD EPYC, Intel Xeon).", "r²SCAN relaxation of the stack in the DFT code, 10 runs (392 atoms): 281 to 630 s each on 16 vCPUs (AMD EPYC, Intel Xeon)."]}